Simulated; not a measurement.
{"formula": "Al7BN8", "space_group": "Cm", "property": "a dopant's or impurity's charge states, levels and formation energy", "of": {"defect": "Ce on Al's site", "site": ["Al", "4b", 0.3422, 0.2447, 0.1726]}, "series": ["Guests on Al's site in Al7BN8 (Cm)", "Ce on Al's site in different crystals"], "results": {"r²SCAN": {"method": {"name": "r²SCAN supercell at one k-point, searched from several starting structures in PBEsol, corrected for its size, and set against HSE06's band edges, with the energies of the states that are stable or nearly so from a larger supercell of 240 atoms", "program": "VASP 6.6.1 for the supercells and the alignment of the band edges, and our DFT code for the host's permittivities, gap in HSE06 and competing phases, with our own scripts for the search, the relaxations and the size correction", "known_error": "Levels of a 4f shell weren't checked against measurement. In r²SCAN, Eu's lay 1.1 and 2.9 eV nearer the valence band, in two crystals, than an empirical model of spectra puts them. Formation energies were checked only for 8 interstitial 3d metals in Si, and were 0.43 eV (16%) from measured ones on average, and mostly too low.", "formation_energies": "They are VASP's, all lowered by 0.03 eV, which is our DFT code's difference from it on single points at a charge of +1, each with its own elements. That is because VASP's PAW files here are lighter."}, "values": {"host_band_gap_in_HSE06_eV": 5.08, "stable_charges": [2, 1, 0, -1, -2], "transition_levels": [{"charges": "+2/+1", "above_valence_band_eV": 0.58, "below_conduction_band_eV": 4.5}, {"charges": "+1/0", "above_valence_band_eV": 3.05, "below_conduction_band_eV": 2.03}, {"charges": "0/-1", "above_valence_band_eV": 4.48, "below_conduction_band_eV": 0.61}, {"charges": "-1/-2", "above_valence_band_eV": 4.77, "below_conduction_band_eV": 0.31}], "formation_energy_with_fermi_level_at_valence_band_top_eV": {"+2": -0.77, "+1": -0.18, "0": 2.87, "-1": 7.35, "-2": 12.12, "-3": 17.56}, "formation_energy_with_fermi_level_in_mid_gap_eV": 2.36, "growth_for_these_energies": {"favours_the_defect": "most", "chemical_potentials_from_elements_at_0_K_eV": {"Ce": -1.63, "Al": -1.45}, "in_equilibrium_with": ["the phases into which the crystal would decompose, in its place", "solid BN from the Materials Project", "solid Ce₃B₂N₄ from the Materials Project", "solid AlN from the Materials Project", "solid Ce₁₅B₈N₂₅ from the Materials Project"]}, "unpaired_electrons": {"+2": 1, "+1": 0, "0": 1, "-1": 2, "-2": 1}, "capture_of_a_carrier": {"charge_before": 0, "captures": "hole", "zero_phonon_line_eV": 3.05, "relaxation_energy_eV": 0.86, "mean_phonon_energy_meV": 65, "huang_rhys_factor": null, "classical_barrier_to_nonradiative_capture_eV": 1.38, "emission_peak_if_radiative_eV": 2.19, "emission_width_at_300_K_eV": 0.61}}, "bader_charges": {"method": "Bader's partition of r²SCAN's density in our DFT code, on VASP's structures and spins, in units of e. They are usually much smaller than formal charges.", "by_the_cell's_charge": {"+2": {"guest": 2.03, "atom_that_it_replaces": 2.5, "nearest_neighbours": [{"element": "N", "count": 4, "mean_charge": -2.06, "in_the_perfect_crystal": -2.45}]}, "+1": {"guest": 2.03, "atom_that_it_replaces": 2.5, "nearest_neighbours": [{"element": "N", "count": 4, "mean_charge": -2.2, "in_the_perfect_crystal": -2.45}]}, "0": {"guest": 1.8, "atom_that_it_replaces": 2.5, "nearest_neighbours": [{"element": "N", "count": 4, "mean_charge": -2.3, "in_the_perfect_crystal": -2.45}]}, "−1": {"guest": 1.53, "atom_that_it_replaces": 2.5, "nearest_neighbours": [{"element": "N", "count": 4, "mean_charge": -2.36, "in_the_perfect_crystal": -2.45}]}, "−2": {"guest": 1.49, "atom_that_it_replaces": 2.5, "nearest_neighbours": [{"element": "N", "count": 4, "mean_charge": -2.36, "in_the_perfect_crystal": -2.45}]}}}, "second_code": {"method": "Our DFT code repeated the stable states in r²SCAN as single points on VASP's structures and spins, with its own PAW files and its own energies of the elements. It then searched each for a lower electronic state, with the spin free and the atoms held. The structures, the band edges, any change in a larger supercell and any hydrogen-like estimate are taken from the first calculation, so those aren't checked.", "levels_above_valence_band": {"(+2/+1)": {"VASP_eV": 0.58, "dft_eV": 0.58, "difference_as_percent_of_the_gap": -0.1}, "(+1/0)": {"VASP_eV": 3.05, "dft_eV": 3.04, "difference_as_percent_of_the_gap": -0.3}, "(0/−1)": {"VASP_eV": 4.48, "dft_eV": 4.44, "difference_as_percent_of_the_gap": -0.7}, "(−1/−2)": {"VASP_eV": 4.77, "dft_eV": 4.75, "difference_as_percent_of_the_gap": -0.4}}, "formation_energy_from_the_elements_in_mid_gap": {"VASP_eV": 2.21, "dft_eV": 2.18, "difference_as_percent": -1.5}, "search_by_charge": {"+2": "It found no state more than 0.05 eV lower.", "+1": "It found no state more than 0.05 eV lower.", "0": "It found no state more than 0.05 eV lower.", "−1": "It found no state more than 0.05 eV lower.", "−2": "It found no state more than 0.05 eV lower."}}, "g0w0": {"method": "Our DFT code ran G₀W₀ from r²SCAN, without spin–orbit coupling, on the host's own cell, with a k-mesh of 3×3×3, and on the defect's closed shells, with the supercell's 96 sites and one k-point. A closed shell's quasiparticle gives the level with the atoms held, and our own code corrects that for the cell's size, taking its charge as a point. VASP's energy of the relaxation that follows is added where an electron leaves, and subtracted where one arrives. A level that takes several electrons at once is the mean of its steps. These levels weren't converged in the cell's size or checked against measurements, and a d or f level can depend strongly on the functional from which G₀W₀ starts.", "host's_gap_eV": 5.84, "levels": {"(+2/+1)": {"r²SCAN's_level_as_percent_of_HSE06's_gap": 12, "G₀W₀'s_level_above_its_valence_band_eV": 0.67, "as_percent_of_its_gap": 12, "steps": [{"from_charge": 1, "to_charge": 2, "G₀W₀'s_level_with_the_atoms_held_eV": 0.28, "r²SCAN's_relaxation_energy_eV": 0.39, "change_in_a_larger_supercell_eV": -0.01}]}, "(+1/0)": {"r²SCAN's_level_as_percent_of_HSE06's_gap": 60, "doubt": "Our DFT code warned of this quasiparticle, or it mixes several of r²SCAN's orbitals.", "G₀W₀'s_level_above_its_valence_band_eV": 3.09, "as_percent_of_its_gap": 53, "steps": [{"from_charge": 1, "to_charge": 0, "G₀W₀'s_level_with_the_atoms_held_eV": 3.83, "r²SCAN's_relaxation_energy_eV": 0.75}]}}}}, "HSE06": {"method": {"name": "HSE06 supercell at one k-point, with the atoms relaxed from where r²SCAN left them after a search in PBEsol, and corrected for its size, with r²SCAN's changes of energy in a larger supercell of 240 atoms", "program": "Our DFT code, after the semilocal runs in VASP 6.6.1, with our own scripts for the search, the relaxations and the size correction", "known_error": "Levels of a 4f shell weren't checked against measurement. In r²SCAN, Eu's lay 1.1 and 2.9 eV nearer the valence band, in two crystals, than an empirical model of spectra puts them."}, "values": {"host_band_gap_eV": 5.04, "stable_charges": [2, 1, 0, -1, -2], "transition_levels": [{"charges": "+2/+1", "above_valence_band_eV": 0.27, "below_conduction_band_eV": 4.78}, {"charges": "+1/0", "above_valence_band_eV": 2.68, "below_conduction_band_eV": 2.37}, {"charges": "0/-1", "above_valence_band_eV": 4.43, "below_conduction_band_eV": 0.61}, {"charges": "-1/-2", "above_valence_band_eV": 4.58, "below_conduction_band_eV": 0.47}], "capture_of_a_carrier": {"charge_before": 0, "captures": "hole", "zero_phonon_line_eV": 2.68, "relaxation_energy_eV": 1.16, "mean_phonon_energy_meV": 70, "huang_rhys_factor": null, "classical_barrier_to_nonradiative_capture_eV": 0.5, "emission_peak_if_radiative_eV": 1.52, "emission_width_at_300_K_eV": 0.72}}}, "DD-RSH-CAM": {"method": {"name": "DD-RSH-CAM supercell at one k-point, with the atoms relaxed from where r²SCAN left them after a search in PBEsol, and corrected for its size, with r²SCAN's changes of energy in a larger supercell of 240 atoms", "program": "Our DFT code, after the semilocal runs in VASP 6.6.1, with our own scripts for the search, the relaxations and the size correction", "known_error": "Levels of a 4f shell weren't checked against measurement. In r²SCAN, Eu's lay 1.1 and 2.9 eV nearer the valence band, in two crystals, than an empirical model of spectra puts them."}, "values": {"host_band_gap_eV": 5.89, "stable_charges": [2, 1, 0, -1, -2], "transition_levels": [{"charges": "+2/+1", "above_valence_band_eV": 0.77, "below_conduction_band_eV": 5.13}, {"charges": "+1/0", "above_valence_band_eV": 3.27, "below_conduction_band_eV": 2.62}, {"charges": "0/-1", "above_valence_band_eV": 4.98, "below_conduction_band_eV": 0.92}, {"charges": "-1/-2", "above_valence_band_eV": 5.19, "below_conduction_band_eV": 0.7}], "capture_of_a_carrier": {"charge_before": 0, "captures": "hole", "zero_phonon_line_eV": 3.27, "relaxation_energy_eV": 1.26, "mean_phonon_energy_meV": 72, "huang_rhys_factor": null, "classical_barrier_to_nonradiative_capture_eV": 0.8, "emission_peak_if_radiative_eV": 2.01, "emission_width_at_300_K_eV": 0.76}}}}, "agreement": "The functionals r²SCAN, HSE06 and DD-RSH-CAM agree that this defect can turn positive (a donor level) or negative (an acceptor level), and that it is stable at a charge of +2, +1, 0, −1 and −2. A level counts here however deep it is, and needn't dope the crystal. Of the levels that can be compared, (+2/+1) differs most: r²SCAN, HSE06 and DD-RSH-CAM put it 11%, 5% and 13% of the way up their gaps, and differ by 8% of the gap. These results aren't independent: the hybrids start from r²SCAN's structures and spins, or from each other's, and try no other charge, and r²SCAN takes HSE06's band edges.", "formation_energy_from_the_elements_in_mid_gap": {"about": "The guest comes from its element at 0 K, and any atom that it replaces returns to its own, so no compound limits their chemical potentials. The Fermi level is in the middle of HSE06's gap, and each method has its own lowest charge there. The elements have r²SCAN's structures and magnetic orders in each method, but for weak moments and moves worth under 0.05 eV, and any change that r²SCAN found in a larger supercell is added in each. Unless it's noted otherwise, the r²SCAN and rev-vdW-DF2 values are VASP's, shifted by our DFT code's difference from it on single points in r²SCAN. The HSE06 value comes from the same code and supercells as its levels, with no dispersion forces. The rev-vdW-DF2 value comes from single points in VASP on r²SCAN's structures and spins, at each charge within 0.5 eV of the lowest in r²SCAN. HSE06's and rev-vdW-DF2's formation energies haven't been checked against measurements. HSE06's value rests on elemental Ce, and a hybrid is poorly suited to a metal with partly filled d bands.", "r²SCAN": {"program": "VASP, shifted towards our DFT code", "charge": 1, "energy_eV": 2.18}, "HSE06": {"program": "our DFT code", "charge": 1, "energy_eV": 1.66, "by_charge_with_fermi_level_at_valence_band_top_eV": {"+2": -1.13, "+1": -0.86, "0": 1.81, "−1": 6.25, "−2": 10.83}}, "rev-vdW-DF2": {"program": "VASP, shifted towards our DFT code", "charge": 1, "energy_eV": 2.52}, "agreement": {"on_the_sign": "they agree", "spread_eV": 0.86, "spread_as_percent_of_the_mean_size": 41}}, "explaining_quantities": {"about": "These are for the first supercell, and the charges that came out stable, except those whose energy is only an estimate. Each functional relaxes from the last one's structure, and stops once it's predicted to gain under 8 meV more (16 in r²SCAN, after its first step), so distances may be a few hundredths of an Å off its own minimum, or still the last one's. One k-point can split bonds that should be equal, by as much as 6% for a soft centre in a narrow gap, and so a splitting of that size doesn't show a real distortion. A guest's move off its site may be false too. Orbitals are Kohn–Sham ones at the supercell's one k-point, which misses the band edges, and count from that functional's own valence-band top with no correction for the cell's charge, so they aren't transition levels. The nearest atoms needn't all be bonded.", "host_band_edges_on_r²SCAN's_structure_with_the_mean_potentials_aligned": {"r²SCAN": {"valence_band_top_eV": 0.0, "conduction_band_bottom_eV": 4.35}, "HSE06": {"valence_band_top_eV": -0.65, "conduction_band_bottom_eV": 4.43}}, "host_static_permittivity_in_r²SCAN_principal_values": [8.9, 9.5, 9.6], "r²SCAN": {"moments_and_shares": "within VASP's atomic spheres", "nearest_atoms_of_the_replaced_atom_Å": {"N": [1.85, 1.88, 1.93, 1.93]}, "by_charge": {"+2": {"nearest_atoms_Å": {"N": [2.16, 2.18, 2.18, 2.21, 2.63]}, "guest_off_its_site_Å": 0.3, "largest_move_of_a_host_atom_Å": 0.9, "the_cell's_moment_μB": 1, "moment_on_the_guest_μB": 0.14, "highest_filled_orbital": {"eV": -0.13, "percent_on_the_guest": 10}, "lowest_empty_orbital": {"eV": 0.61, "percent_on_the_guest": 32}}, "+1": {"nearest_atoms_Å": {"N": [2.19, 2.19, 2.2, 2.23]}, "guest_off_its_site_Å": 0.19, "largest_move_of_a_host_atom_Å": 0.84, "the_cell's_moment_μB": 0, "highest_filled_orbital": {"eV": 0.42, "percent_on_the_guest": 25}, "lowest_empty_orbital": {"eV": 2.21, "percent_on_the_guest": 99}}, "0": {"nearest_atoms_Å": {"N": [2.2, 2.26, 2.28, 2.29]}, "guest_off_its_site_Å": 0.14, "largest_move_of_a_host_atom_Å": 0.54, "the_cell's_moment_μB": 1, "moment_on_the_guest_μB": 0.91, "highest_filled_orbital": {"eV": 3.23, "percent_on_the_guest": 98}, "lowest_empty_orbital": {"eV": 4.02, "percent_on_the_guest": 82}}, "-1": {"nearest_atoms_Å": {"N": [2.23, 2.27, 2.31, 2.39]}, "guest_off_its_site_Å": 0.25, "largest_move_of_a_host_atom_Å": 0.55, "the_cell's_moment_μB": 2, "moment_on_the_guest_μB": 1.12, "highest_filled_orbital": {"eV": 3.49, "percent_on_the_guest": 96}, "lowest_empty_orbital": {"eV": 4.28, "percent_on_the_guest": 88}}, "-2": {"nearest_atoms_Å": {"N": [2.26, 2.26, 2.31, 2.4]}, "guest_off_its_site_Å": 0.23, "largest_move_of_a_host_atom_Å": 0.56, "the_cell's_moment_μB": 1, "moment_on_the_guest_μB": 0.93, "highest_filled_orbital": {"eV": 3.54, "percent_on_the_guest": 96}, "lowest_empty_orbital": {"eV": 4.3, "percent_on_the_guest": 86}}}}, "HSE06": {"moments_and_shares": "Hirshfeld's and Voronoi's, in our DFT code", "nearest_atoms_of_the_replaced_atom_Å": {"N": [1.85, 1.88, 1.93, 1.93]}, "by_charge": {"+2": {"nearest_atoms_Å": {"N": [2.14, 2.14, 2.2, 2.22, 2.64]}, "guest_off_its_site_Å": 0.27, "largest_move_of_a_host_atom_Å": 0.94, "the_cell's_moment_μB": 1, "moment_on_the_guest_μB": 0.13, "highest_filled_orbital": {"eV": -0.16, "percent_on_the_guest": 2}, "lowest_empty_orbital": {"eV": 1.44, "percent_on_the_guest": 17}}, "+1": {"nearest_atoms_Å": {"N": [2.16, 2.17, 2.18, 2.21]}, "guest_off_its_site_Å": 0.18, "largest_move_of_a_host_atom_Å": 0.85, "the_cell's_moment_μB": 0, "highest_filled_orbital": {"eV": 0.33, "percent_on_the_guest": 13}, "lowest_empty_orbital": {"eV": 3.86, "percent_on_the_guest": 91}}, "0": {"nearest_atoms_Å": {"N": [2.21, 2.29, 2.3, 2.3]}, "guest_off_its_site_Å": 0.13, "largest_move_of_a_host_atom_Å": 0.56, "the_cell's_moment_μB": 1, "moment_on_the_guest_μB": 0.97, "highest_filled_orbital": {"eV": 2.16, "percent_on_the_guest": 93}, "lowest_empty_orbital": {"eV": 5.07, "percent_on_the_guest": 23}}, "-1": {"nearest_atoms_Å": {"N": [2.23, 2.26, 2.3, 2.39]}, "guest_off_its_site_Å": 0.27, "largest_move_of_a_host_atom_Å": 0.57, "the_cell's_moment_μB": 2, "moment_on_the_guest_μB": 1.21, "highest_filled_orbital": {"eV": 3.24, "percent_on_the_guest": 20}, "lowest_empty_orbital": {"eV": 5.05, "percent_on_the_guest": 15}}, "-2": {"nearest_atoms_Å": {"N": [2.25, 2.26, 2.3, 2.41]}, "guest_off_its_site_Å": 0.27, "largest_move_of_a_host_atom_Å": 0.56, "the_cell's_moment_μB": 1, "moment_on_the_guest_μB": 0.98, "highest_filled_orbital": {"eV": 3.19, "percent_on_the_guest": 14}, "lowest_empty_orbital": {"eV": 5.55, "percent_on_the_guest": 15}}}}, "DD-RSH-CAM": {"moments_and_shares": "Hirshfeld's and Voronoi's, in our DFT code", "nearest_atoms_of_the_replaced_atom_Å": {"N": [1.85, 1.88, 1.93, 1.93]}, "by_charge": {"+2": {"nearest_atoms_Å": {"N": [2.13, 2.13, 2.19, 2.24, 2.64]}, "guest_off_its_site_Å": 0.26, "largest_move_of_a_host_atom_Å": 0.95, "the_cell's_moment_μB": 1, "moment_on_the_guest_μB": 0.1, "highest_filled_orbital": {"eV": -0.16, "percent_on_the_guest": 2}, "lowest_empty_orbital": {"eV": 2.65, "percent_on_the_guest": 14}}, "+1": {"nearest_atoms_Å": {"N": [2.14, 2.17, 2.19, 2.2]}, "guest_off_its_site_Å": 0.16, "largest_move_of_a_host_atom_Å": 0.87, "the_cell's_moment_μB": 0, "highest_filled_orbital": {"eV": 0.25, "percent_on_the_guest": 10}, "lowest_empty_orbital": {"eV": 5.89, "percent_on_the_guest": 76}}, "0": {"nearest_atoms_Å": {"N": [2.2, 2.29, 2.3, 2.31]}, "guest_off_its_site_Å": 0.14, "largest_move_of_a_host_atom_Å": 0.57, "the_cell's_moment_μB": 1, "moment_on_the_guest_μB": 0.98, "highest_filled_orbital": {"eV": 0.93, "percent_on_the_guest": 88}, "lowest_empty_orbital": {"eV": 6.05, "percent_on_the_guest": 19}}, "-1": {"nearest_atoms_Å": {"N": [2.25, 2.26, 2.3, 2.4]}, "guest_off_its_site_Å": 0.28, "largest_move_of_a_host_atom_Å": 0.59, "the_cell's_moment_μB": 2, "moment_on_the_guest_μB": 1.23, "highest_filled_orbital": {"eV": 3.45, "percent_on_the_guest": 19}, "lowest_empty_orbital": {"eV": 5.95, "percent_on_the_guest": 15}}, "-2": {"nearest_atoms_Å": {"N": [2.26, 2.27, 2.32, 2.44]}, "guest_off_its_site_Å": 0.29, "largest_move_of_a_host_atom_Å": 0.59, "the_cell's_moment_μB": 1, "moment_on_the_guest_μB": 0.99, "highest_filled_orbital": {"eV": 3.44, "percent_on_the_guest": 14}, "lowest_empty_orbital": {"eV": 6.51, "percent_on_the_guest": 12}}}}}, "structure": {"host": {"relaxed_in": "r²SCAN", "relaxed_by": "our DFT code", "cell": {"a": 9.766, "b": 6.092, "c": 7.183, "beta": 132.7}, "sites": [["Al", "2a", 0, 0, 0], ["Al", "2a", 0.0951, 0, 0.6771], ["Al", "2a", 0.5158, 0, 0.004], ["Al", "4b", 0.2637, 0.2519, 0.5113], ["Al", "4b", 0.3422, 0.2447, 0.1726], ["B", "2a", 0.5887, 0, 0.6741], ["N", "2a", 0.3234, 0, 0.0039], ["N", "2a", 0.4203, 0, 0.671], ["N", "2a", 0.7938, 0, 0.9766], ["N", "2a", 0.9055, 0, 0.6749], ["N", "4b", 0.0727, 0.2707, 0.5221], ["N", "4b", 0.1504, 0.2458, 0.1743]], "starting_structure": "an ordered model of a disordered alloy, made by putting other elements into a structure from the Materials Project or the Crystallography Open Database and relaxing it with the learned potential PET-OMat"}, "defect_in_r²SCAN": {"supercell_vectors_Å": [[9.766, 0.0, 0.005], [4.883, -9.137, 0.003], [-0.018, 0.0, -10.558]], "the_16_nearest_atoms_from_the_guest_by_charge_Å": {"+2": [["N", 0.53, -1.77, -1.1], ["N", 0.48, -0.48, 2.07], ["N", 0.4, 1.54, -1.49], ["N", -2.2, -0.17, -0.15], ["N", 0.58, 2.24, 1.26], ["N", 2.73, -0.11, -0.13], ["Al", -0.15, 1.29, 2.6], ["Al", -0.16, 2.93, -0.26], ["Al", 2.33, 1.45, -1.13], ["Al", 2.43, -0.17, 1.73], ["Al", -2.66, -0.17, 1.67], ["Al", -2.61, 1.39, -1.1], ["Al", 2.42, -1.72, -1.08], ["B", -0.21, -1.81, 2.59], ["Al", -0.19, -3.22, -0.16], ["B", -0.21, 1.4, -2.93]], "+1": [["N", 0.64, -1.79, -1.08], ["N", 0.55, -0.39, 2.08], ["N", 0.49, 1.62, -1.41], ["N", -2.23, -0.12, -0.08], ["N", 0.64, 2.35, 1.35], ["N", 2.8, -0.05, -0.07], ["Al", -0.06, 1.31, 2.64], ["Al", -0.07, 2.97, -0.2], ["Al", 2.37, 1.51, -1.07], ["Al", 2.45, -0.11, 1.79], ["Al", -2.55, 1.45, -1.03], ["Al", -2.6, -0.11, 1.73], ["B", -0.1, -1.7, 2.65], ["Al", 2.5, -1.66, -1.01], ["Al", -0.1, -3.18, -0.11], ["B", -0.11, 1.48, -2.83]], "0": [["N", 0.8, -1.69, -1.16], ["N", 0.65, 0.03, 2.17], ["N", -2.27, 0.1, -0.07], ["N", 0.54, 1.83, -1.25], ["N", 2.9, 0.13, -0.06], ["Al", 0.05, -3.06, -0.21], ["B", -0.12, -0.99, 2.91], ["Al", -2.57, 0.18, 1.74], ["Al", 2.54, 0.1, 1.79], ["Al", 2.41, 1.69, -1.03], ["Al", -2.61, -1.42, -1.04], ["Al", 0.01, -1.48, -2.79], ["Al", -2.5, 1.68, -1.0], ["Al", 0.0, 1.74, 2.66], ["Al", 2.63, -1.47, -1.03], ["B", -0.03, 1.74, -2.71]], "-1": [["N", 0.8, -1.65, -1.27], ["N", 0.68, 0.01, 2.16], ["N", -2.3, 0.12, -0.17], ["N", 0.5, 1.82, -1.46], ["N", 2.92, 0.16, -0.17], ["B", -0.12, -0.99, 2.85], ["B", -0.17, 1.39, -2.68], ["Al", 0.05, -3.02, -0.31], ["Al", 2.53, 0.16, 1.69], ["Al", 0.06, 1.8, 2.48], ["Al", -2.58, 0.22, 1.64], ["Al", 2.37, 1.7, -1.14], ["Al", -2.61, -1.4, -1.14], ["Al", 2.61, -1.43, -1.13], ["Al", 0.01, 3.21, -0.2], ["Al", -2.51, 1.69, -1.09]], "-2": [["N", 0.65, -0.08, 2.16], ["N", 0.81, -1.68, -1.27], ["N", -2.3, 0.1, -0.17], ["N", 0.49, 1.79, -1.51], ["N", 2.95, 0.13, -0.17], ["Al", 0.12, 1.79, 2.37], ["Al", 2.47, 0.19, 1.67], ["B", -0.19, 1.31, -2.69], ["B", -0.14, -1.06, 2.85], ["Al", -2.56, 0.2, 1.65], ["Al", 0.05, -3.04, -0.31], ["Al", 2.34, 1.69, -1.08], ["Al", 0.07, 3.12, -0.14], ["Al", -2.6, -1.42, -1.14], ["Al", -2.5, 1.67, -1.08], ["Al", 2.63, -1.46, -1.12]]}}}, "notes": {"on all the methods": ["Charges from +2 to −3 were calculated, in a supercell of 96 atoms whose images lie 9.8 Å apart. There, at one mean-value k-point, away from Γ, VASP relaxed 153 defect structures with PBEsol, and then, with r²SCAN, the best at each charge that the defect held. A relaxation stops, often at its first step in the second functional, once it is predicted to gain under 4 meV more in the first or 8 meV in the second (16 after its first step), and that gain is counted. One that runs out of steps may have up to 50 meV left. The size correction (after Kumagai and Oba) uses a static permittivity of 8.9 to 9.6 by axis. Of the structures in PBEsol, 48 began from random distortions on the reported site, at charges of +2, +1, 0, −1, −2 and −3. Where PBEsol left other forms near the best there, the lowest few were relaxed in r²SCAN too. Last, two in PBEsol began from the best structure of a nearby charge. That stage, with its finds carried to nearby charges, lowered the first supercell's own state by 0.74 eV at +2, 0.42 eV at +1, 0.21 eV at 0, 0.15 eV at −1, 0.28 eV at −2 and 0.23 eV at −3. Since the first supercell's size can decide between close structures, one more of them, at a charge of −2, was relaxed in r²SCAN in a larger one too. No clearly lower state came of that. Each of three sites of Al had its own search through the charges. The numbers here are for the site Al5, on which the defect costs least in r²SCAN, to within 0.05 eV, at a charge of 0. Of the five sites that Al has, only three were calculated.", "The levels on the other sites are only for information, and are from r²SCAN's energies in the first supercell, counted from HSE06's valence-band top. On Al4 it costs 0.32 eV more in mid-gap, and has (+2/+1) at 0.16 eV; (+1/0) at 2.90 eV; (0/−2) at 4.77 eV. On Al3 it costs 0.55 eV more in mid-gap, and has (+2/+1) at 0.12 eV; (+1/0) at 3.12 eV; (0/−2) at 4.83 eV.", "Only the nearest neighbours are listed, so longer bonds may be left out.", "An element's sites are numbered in the order in which the structure lists them.", "Every value leaves out spin–orbit coupling, which in r²SCAN hardly changes the host's gap.", "The host was relaxed with its symmetry kept. On a coarser k-mesh that both codes took, VASP's gap with the supercell's PAW files differs from our DFT code's in HSE06 by −0.005 eV (−0.1%), and in DD-RSH-CAM by −0.019 eV (−0.3%).", "DD-RSH-CAM's share of exact exchange comes from the electronic permittivity in r²SCAN, and wasn't made self-consistent. Fitted to the screening in the random-phase approximation on r²SCAN's bands, its inverse range is 1.45 Å⁻¹.", "The search can still miss a lower structure. In 91 settled defects of a random sample, twelve further random starting structures at each charge that they held lowered the least energy at some Fermi level by over 0.1 eV in 11, in r²SCAN's first supercell. The median of those falls was 0.4 eV (17% of the gap), and the largest 1.9 eV. Counting unstable charges too, 27 of 424 states fell by over 0.1 eV. This record's values include no such further random structures.", "At a charge of +1, 0, −1, −2 and −3, the stage with random starts replaced the search's earlier state, for a gain of under 0.5 eV. That earlier state may not have gone on to any larger supercell or hybrid, where it could be the lower. ", "To scale any error here, 0.1 eV is 2% of this crystal's gap in HSE06. The tests and other runs of ours that the methods' notes cite mostly used earlier builds of the programs."], "on r²SCAN": ["Aligned by the mean electrostatic potential, HSE06's valence-band top lies 0.65 eV below r²SCAN's, and its conduction-band bottom 0.08 eV above r²SCAN's, whose gap is 4.35 eV with the supercell's settings. Unless it is said below, a deep level stays put while those edges move, so its depth changes by that edge's shift.", "With r²SCAN, VASP also relaxed the states that are stable or nearly so in a larger supercell, of 240 atoms whose images lie 14.4 Å apart, and corrected them likewise. That changed their energies by −0.04 eV at +2, −0.05 eV at +1, −0.04 eV at 0, −0.08 eV at −1 and −0.10 eV at −2. The results include those changes, while the structures and the relaxation that follows a capture are the first cell's. Any other charge takes the change of the nearest one that was repeated. Counting from the valence-band top, the first cell alone gave (+2/+1) at 0.59 eV; (+1/0) at 3.05 eV; (0/−1) at 4.51 eV; (−1/−2) at 4.79 eV.", "At a charge of +1, it has 4 N at 2.19 to 2.23 Å, where Al had 4 N at 1.85 to 1.93 Å, and one N atom has moved 0.8 Å towards the defect's site. At a charge of 0, with one unpaired electron and 95% of the atoms' spin on one Ce, it has 4 N at 2.20 to 2.29 Å, where Al had 4 N at 1.85 to 1.93 Å. At a charge of +2, with one unpaired electron and 73% of the atoms' spin on two N and one Ce, it has 4 N at 2.16 to 2.21 Å, where Al had 4 N at 1.85 to 1.93 Å, and lies 0.3 Å off the site, and one N atom has moved 0.9 Å towards the defect's site. At a charge of −1, with two unpaired electrons and 81% of the atoms' spin on one Ce, it has 4 N at 2.23 to 2.39 Å, where Al had 4 N at 1.85 to 1.93 Å. At a charge of −2, with one unpaired electron and 90% of the atoms' spin on one Ce, it has 4 N at 2.26 to 2.40 Å, where Al had 4 N at 1.85 to 1.93 Å.", "These energies put the crystal 135 meV per atom above its competing phases of other formulas, so it is taken as level with them, which narrows the chemical potentials' range or fixes them.", "At a charge of 0 the defect can capture a hole from the valence-band top, which frees 3.05 eV. The atoms then move, by 6.1 amu^½ Å in mass-weighted distance, and give 0.86 eV to phonons, so the emission peaks at 2.19 eV. Of that relaxation, 0.32 eV is the correction for the cell's size, mostly for the ions' polarisation beyond it. The motion and its forces are only those within the cell. By the forces that set off that motion, the phonons' mean energy is 65 meV. That makes the band 0.56 eV wide at half its height in the cold, and 0.61 eV at 300 K. The two states' parabolas cross 1.4 eV up, which is the classical barrier to capture without light. Any error in HSE06's gap passes into these energies. Stiff modes rule the phonons' mean energy, and far softer ones the atoms' motion, so that Huang–Rhys factor can't be trusted. This isn't the light of a transition within Ce's own d or f shells, which wasn't calculated. In our tests of an earlier version of this method in GaN, emission peaks were 0.15 to 0.9 eV too low, or 4 to 26% of its gap.", "Where Ce has a partly filled d or f shell, its levels are less sure, since r²SCAN misplaces such a shell. Spin–orbit coupling is left out, though it is strong in the f shell of Ce.", "N₂ is taken as no richer than at 1000 K and 1 bar, and all else is at 0 K. With the Fermi level less than 0.38 eV above the valence-band top its energy is below zero, so it would form until it had pushed the Fermi level back. No growth is in equilibrium with so unstable a crystal. ", "The supercell's shape and volume were held, and the strain around this Ce reaches its images, so the formation energies may be too high or too low.", "The level (+2/+1) lies inside r²SCAN's own valence band, and would leave the gap if it moved with that edge to HSE06's. By this method, the last electron at a charge of −2 is bound hardly more deeply, if at all, than one that traps itself in the perfect crystal, which gains perhaps 0.32 eV with its self-interaction avoided. So it may belong or pass to the host, and that charge may not be stable. HSE06 often makes so wide a gap too narrow, by a few tenths of an eV or, in the widest, by over 2 eV, so levels may lie further from one edge or both than is given, and one just inside the true gap may be missed. The edges' error also passes into the formation energies of charged states, and of those with a shallow or localised carrier.", "The chemical potentials rest on energies at 0 K in r²SCAN, by our DFT code, of the elements, the host and any competing phases, each relaxed within its symmetry and searched for lower magnetic states in small cells. Those phases were picked from lists of known and predicted crystals by earlier calculations and learned potentials' estimates, so one may have been missed. Unmeasured cells that seem to be only the host with a little of the guest weren't counted."], "on HSE06": ["Our DFT code then relaxed the perfect cell and nine of the defect's structures in HSE06, on the same lattice. The perfect cell's atoms moved by up to 0.01 Å, which gained 0.01 eV, and the defect's structures were given the same moves beforehand. The valence-band top and the gap of 5.04 eV are HSE06's by our DFT code for the crystal's own cell, whose atoms were relaxed likewise, but on a k-mesh and with its symmetry kept. That narrowed the gap by 0.04 eV.", "At each structure's end our DFT code searched for a lower electronic state, with the net spin free. The atoms were held in that search, so it can miss a state that is lower only once they have moved. For the states that count it found none more than 0.03 eV lower.", "With r²SCAN, VASP also relaxed the states that are stable or nearly so in a larger supercell, of 240 atoms whose images lie 14.4 Å apart, and corrected them likewise. That changed their energies by −0.04 eV at +2, −0.05 eV at +1, −0.04 eV at 0, −0.08 eV at −1 and −0.10 eV at −2. HSE06 wasn't run in that cell, and its energies at those charges are given the same changes. Any other charge takes the change of the nearest one that was repeated.", "As the Fermi level rises through the gap, the defect's charge goes from +2 to +1, then 0, then −1, then −2. (+2/+1) lies 0.27 eV above the valence-band top and 4.78 eV below the conduction-band bottom. (+1/0) lies 2.68 eV above the valence-band top and 2.37 eV below the conduction-band bottom. (0/−1) lies 4.43 eV above the valence-band top and 0.61 eV below the conduction-band bottom. (−1/−2) lies 4.58 eV above the valence-band top and 0.47 eV below the conduction-band bottom.", "Counting from the valence-band top, the study from r²SCAN's energies, in HSE06's gap of 5.08 eV on r²SCAN's structure, has (+2/+1) at 0.59 eV; (+1/0) at 3.05 eV; (0/−1) at 4.48 eV; (−1/−2) at 4.77 eV.", "At a charge of +1, it has 4 N at 2.16 to 2.21 Å, where Al had 4 N at 1.85 to 1.93 Å, and one N atom has moved 0.9 Å towards the defect's site. At a charge of +2, with one unpaired electron and 48% of the atoms' spin on one N, it has 4 N at 2.14 to 2.22 Å, where Al had 4 N at 1.85 to 1.93 Å, and lies 0.3 Å off the site, and one N atom has moved 0.9 Å towards the defect's site. At a charge of 0, with one unpaired electron and 96% of the atoms' spin on one Ce, it has 4 N at 2.21 to 2.30 Å, where Al had 4 N at 1.85 to 1.93 Å. At a charge of −1, with two unpaired electrons and 61% of the atoms' spin on one Ce, it has 4 N at 2.23 to 2.39 Å, where Al had 4 N at 1.85 to 1.93 Å, and lies 0.3 Å off the site. At a charge of −2, with one unpaired electron and 93% of the atoms' spin on one Ce, it has 4 N at 2.25 to 2.41 Å, where Al had 4 N at 1.85 to 1.93 Å, and lies 0.3 Å off the site.", "The defect's own relaxation in HSE06 gained 0.05 eV at +2, 0.04 eV at +1, 0.03 eV at 0, 0.02 eV at −1, 0.04 eV at −2 and 0.04 eV at −3.", "At a charge of 0 the defect can capture a hole from the valence-band top, which frees 2.68 eV. The atoms then move, by 6.3 amu^½ Å in mass-weighted distance, and give 1.16 eV to phonons, so the emission peaks at 1.52 eV. Of that relaxation, 0.33 eV is the correction for the cell's size, mostly for the ions' polarisation beyond it. The motion and its forces are only those within the cell. By the forces that set off that motion, the phonons' mean energy is 70 meV. That makes the band 0.67 eV wide at half its height in the cold, and 0.72 eV at 300 K. The two states' parabolas cross 0.50 eV up, which is the classical barrier to capture without light. Any error in HSE06's gap passes into these energies. Stiff modes rule the phonons' mean energy, and far softer ones the atoms' motion, so that Huang–Rhys factor can't be trusted. This isn't the light of a transition within Ce's own d or f shells, which wasn't calculated. This hybrid's light, as it's calculated here, wasn't checked against measurement.", "Where Ce has a partly filled d or f shell, its levels are less sure, since its starting structures and spins come from semilocal functionals, and a hybrid too can misplace such a shell. Spin–orbit coupling is left out, though it is strong in the f shell of Ce. That near the valence-band top, and at so high a charge, (+2/+1) may not lie in the gap at all, given the error of the correction for the cell's size.", "The charge −1 is stable by only 0.08 eV, which is within this method's error, so it may not be stable at all. In the study in r²SCAN, the last electron at a charge of −2 is bound hardly more deeply, if at all, than one that traps itself in the perfect crystal, which gains perhaps 0.32 eV with its self-interaction avoided. So it may belong or pass to the host, and that charge may not be stable. HSE06 often makes so wide a gap too narrow, by a few tenths of an eV or, in the widest, by over 2 eV, so levels may lie further from one edge or both than is given, and one just inside the true gap may be missed.", "The search can miss holes that are trapped on separate anions, and the hybrid was given a further start for them only where its notes say so, on one choice of atoms. So a state with several holes may lie lower than any here, by some tenths of an eV or more, which would move or add levels on the valence band's side."], "on DD-RSH-CAM": ["Our DFT code then relaxed the perfect cell and nine of the defect's structures in DD-RSH-CAM, on the same lattice. The perfect cell's atoms hardly moved. The valence-band top and the gap of 5.89 eV are DD-RSH-CAM's by our DFT code for the crystal's own cell, whose atoms were relaxed likewise, but on a k-mesh and with its symmetry kept. That hardly changed the gap. DD-RSH-CAM's share of exact exchange falls from 100% at short range to 23% at long range, which is the inverse of the crystal's electronic permittivity, and is half way between at 0.3 Å.", "At each structure's end our DFT code searched for a lower electronic state, with the net spin free. The atoms were held in that search, so it can miss a state that is lower only once they have moved. For the states that count it found none more than 0.03 eV lower.", "With r²SCAN, VASP also relaxed the states that are stable or nearly so in a larger supercell, of 240 atoms whose images lie 14.4 Å apart, and corrected them likewise. That changed their energies by −0.04 eV at +2, −0.05 eV at +1, −0.04 eV at 0, −0.08 eV at −1 and −0.10 eV at −2. DD-RSH-CAM wasn't run in that cell, and its energies at those charges are given the same changes. Any other charge takes the change of the nearest one that was repeated.", "As the Fermi level rises through the gap, the defect's charge goes from +2 to +1, then 0, then −1, then −2. (+2/+1) lies 0.77 eV above the valence-band top and 5.13 eV below the conduction-band bottom. (+1/0) lies 3.27 eV above the valence-band top and 2.62 eV below the conduction-band bottom. (0/−1) lies 4.98 eV above the valence-band top and 0.92 eV below the conduction-band bottom. (−1/−2) lies 5.19 eV above the valence-band top and 0.70 eV below the conduction-band bottom.", "Counting from the valence-band top, the study from r²SCAN's energies, in HSE06's gap of 5.1 eV, has (+2/+1) at 0.59 eV; (+1/0) at 3.05 eV; (0/−1) at 4.48 eV; (−1/−2) at 4.77 eV. That puts (+2/+1) 4.50 eV, (+1/0) 2.03 eV, (0/−1) 0.61 eV and (−1/−2) 0.31 eV below HSE06's conduction-band bottom.", "At a charge of +1, it has 4 N at 2.14 to 2.20 Å, where Al had 4 N at 1.85 to 1.93 Å, and one N atom has moved 0.9 Å towards the defect's site. At a charge of +2, with one unpaired electron and 57% of the atoms' spin on one N, it has 4 N at 2.13 to 2.24 Å, where Al had 4 N at 1.85 to 1.93 Å, and lies 0.3 Å off the site, and one N atom has moved 1.0 Å towards the defect's site. At a charge of 0, with one unpaired electron and 97% of the atoms' spin on one Ce, it has 4 N at 2.20 to 2.31 Å, where Al had 4 N at 1.85 to 1.93 Å. At a charge of −1, with two unpaired electrons and 61% of the atoms' spin on one Ce, it has 4 N at 2.25 to 2.40 Å, where Al had 4 N at 1.85 to 1.93 Å, and lies 0.3 Å off the site. At a charge of −2, with one unpaired electron and 96% of the atoms' spin on one Ce, it has 4 N at 2.26 to 2.44 Å, where Al had 4 N at 1.85 to 1.93 Å, and lies 0.3 Å off the site.", "The defect's own relaxation in DD-RSH-CAM gained 0.11 eV at +2, 0.06 eV at +1, 0.05 eV at 0, 0.05 eV at −1, 0.07 eV at −2 and 0.10 eV at −3.", "At a charge of 0 the defect can capture a hole from the valence-band top, which frees 3.27 eV. The atoms then move, by 6.3 amu^½ Å in mass-weighted distance, and give 1.26 eV to phonons, so the emission peaks at 2.01 eV. Of that relaxation, 0.34 eV is the correction for the cell's size, mostly for the ions' polarisation beyond it. The motion and its forces are only those within the cell. By the forces that set off that motion, the phonons' mean energy is 72 meV. That makes the band 0.71 eV wide at half its height in the cold, and 0.76 eV at 300 K. The two states' parabolas cross 0.80 eV up, which is the classical barrier to capture without light. Any error in DD-RSH-CAM's gap passes into these energies. Stiff modes rule the phonons' mean energy, and far softer ones the atoms' motion, so that Huang–Rhys factor can't be trusted. This isn't the light of a transition within Ce's own d or f shells, which wasn't calculated. This hybrid's light, as it's calculated here, wasn't checked against measurement.", "Where Ce has a partly filled d or f shell, its levels are less sure, since its starting structures and spins come from semilocal functionals, and a hybrid too can misplace such a shell. Spin–orbit coupling is left out, though it is strong in the f shell of Ce.", "The charge −1 is stable by only 0.10 eV, which is within this method's error, so it may not be stable at all. In the study in r²SCAN, the last electron at a charge of −2 is bound hardly more deeply, if at all, than one that traps itself in the perfect crystal, which gains perhaps 0.32 eV with its self-interaction avoided. So it may belong or pass to the host, and that charge may not be stable.", "The search can miss holes that are trapped on separate anions, and the hybrid was given a further start for them only where its notes say so, on one choice of atoms. So a state with several holes may lie lower than any here, by some tenths of an eV or more, which would move or add levels on the valence band's side."]}, "run_times": ["HSE06 single point, with a search for lower states, in our DFT code, 2 runs (96 atoms): 156 to 302 s each on 8 vCPUs (AMD EPYC, Intel Xeon).", "HSE06 relaxation, with a search for lower states, in our DFT code, 10 runs (96 atoms): 151 to 7,013 s each on 8 vCPUs (AMD EPYC, Intel Xeon).", "HSE06 band edges of the host in our DFT code (16 atoms): 18 s on 16 vCPUs (AMD EPYC).", "HSE06 relaxation of the host's own cell in our DFT code (16 atoms): 50 s on 8 vCPUs (AMD EPYC).", "HSE06 band edges of the host in our DFT code (16 atoms): 128 s on 8 vCPUs (Intel Xeon).", "DD-RSH-CAM single point, with a search for lower states, in our DFT code, 2 runs (96 atoms): 243 to 497 s each on 8 vCPUs (AMD EPYC, Intel Xeon).", "DD-RSH-CAM relaxation, with a search for lower states, in our DFT code, 10 runs (96 atoms): 151 to 8,728 s each on 8 vCPUs (AMD EPYC, Intel Xeon).", "DD-RSH-CAM band edges of the host in our DFT code (16 atoms): 27 s on 16 vCPUs (AMD EPYC).", "DD-RSH-CAM relaxation of the host's own cell in our DFT code (16 atoms): 93 s on 8 vCPUs (AMD EPYC).", "DD-RSH-CAM band edges of the host in our DFT code (16 atoms): 83 s on 8 vCPUs (AMD EPYC).", "HSE06 single point of a reference in our DFT code, 2 runs (1 atoms): 12 to 41 s each on 8 vCPUs (AMD EPYC).", "r²SCAN single point, with a search for lower states, in our DFT code, 6 runs (96 atoms): 30 to 332 s each on 8 vCPUs (AMD EPYC, Intel Xeon).", "r²SCAN single point of a reference in our DFT code, 2 runs (1 atoms): 3 to 9 s each on 8 vCPUs (AMD EPYC).", "G₀W₀ of the host in our DFT code (16 atoms): 20 s on 16 vCPUs (AMD EPYC).", "G₀W₀ of a doped supercell in our DFT code (96 atoms): 47 s on 16 vCPUs (AMD EPYC)."]}